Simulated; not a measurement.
{"formula": "LaZnAl11O19", "space_group": "P6_3mc", "property": "orbital make-up of the electronic states", "method": {"name": "r²SCAN, with Löwdin's projections of the states", "program": "our DFT code", "known_error": "In our tests on 61 crystals, our DFT code and VASP agreed within 0.05 eV on a centre and 1 point on a share nine times in ten, but another choice of orbitals often changes a share by 10 to 60% of itself, and typically moves a centre by 0.1 eV, or by 0.3 for an early metal's d and 0.7 for a metal's p."}, "notes": ["Our DFT code projects the states on free atoms' orbitals, made orthogonal by Löwdin's method, and our own script averages over energy, so counts and shares are approximate.", "A shell's centre is the mean energy of the middle 80% of its filled states, over all its element's atoms, and its marks are the means around their 10% and 90% points. Its count includes its share of the bonds, so a formally empty shell has one too.", "What a shell has below the lowest energy that is counted, as in the 2s bands of N, O and F, is left out, so its count can be short.", "In our tests against measurement (in arXiv:1505.05245 and arXiv:2007.11150), r²SCAN put the d states of Zn and Cd 1.6 to 3.2 eV too high.", "Energies are from the valence-band top, and states are counted down to −12 eV, or −17 for Zn 3d. A shell may have gaps between its marks, so its centre is a mean and needn't be a level. Weight in a distant band can pull a mark far out, and the centre too.", "The shares of the highest filled and the lowest empty state are means over any states that are degenerate with them. Those within 0.3 eV can differ, since a flatter band nearby can outweigh that state.", "The rest of the states lies in shells that aren't named, such as most elements' outer s, or in no orbital, as between the atoms. Most metals' empty p shells aren't projected on, so their neighbours' counts and shares take in part of that weight.", "The d shell of La is wide enough to take in part of the neighbours' states, so its weight in the filled states can be too high.", "The f shell of La is empty in the free atom, so its count is mixed in from other states, and its weight in the filled states depends much on the projection.", "r²SCAN puts the empty f levels of La too low, so their share of the lowest empty states can be too high.", "The remaining notes are on the crystal's structure and ground state.", "The gap in r²SCAN is typically 20 to 30% too narrow, by our tests."], "structure": {"cell": {"a": 5.585, "c": 22.091}, "sites": [["La", "2b", "1/3", "2/3", 0.0003], ["Zn", "2b", "1/3", "2/3", 0.2751], ["Al", "2a", 0, 0, 0.2509], ["Al", "2a", 0, 0, 0.4853], ["Al", "2b", "1/3", "2/3", 0.4367], ["Al", "2b", "1/3", "2/3", 0.558], ["Al", "2b", "1/3", "2/3", 0.7233], ["Al", "6c", 0.1673, 0.8327, 0.8558], ["Al", "6c", 0.1682, 0.8318, 0.1406], ["O", "2a", 0, 0, 0.103], ["O", "2a", 0, 0, 0.4019], ["O", "2b", "1/3", "2/3", 0.1863], ["O", "2b", "1/3", "2/3", 0.805], ["O", "6c", 0.1474, 0.8526, 0.305], ["O", "6c", 0.1566, 0.8434, 0.6976], ["O", "6c", 0.1805, 0.8195, 0.4976], ["O", "6c", 0.4935, 0.5065, 0.8998], ["O", "6c", 0.4962, 0.5038, 0.0966]], "relaxed_in": "r²SCAN", "starting_structure": "a guess, made by putting other elements into another crystal's structure, and relaxing or resizing it with learned potentials"}, "values": {"filled_shells": {"La 5d": {"electrons_per_atom": 1.1, "centre_eV": -2.4, "lower_mark_eV": -4.9, "upper_mark_eV": -0.7}, "La 4f": {"electrons_per_atom": 0.2, "centre_eV": -1.46, "lower_mark_eV": -4.4, "upper_mark_eV": -0.3}, "Zn 3d": {"electrons_per_atom": 9.9, "centre_eV": -3.71, "lower_mark_eV": -5.3, "upper_mark_eV": -1.3}, "Al 3p": {"electrons_per_atom": 0.7, "centre_eV": -3.78, "lower_mark_eV": -5.8, "upper_mark_eV": -1.6}, "O 2p": {"electrons_per_atom": 5.2, "centre_eV": -2.62, "lower_mark_eV": -5.6, "upper_mark_eV": -0.6}}, "shares_within_0.3_eV_of_the_valence_band_top_percent": {"O 2p": 90, "Zn 3d": 7, "Al 3p": 1, "the rest": 2}, "shares_within_0.3_eV_of_the_conduction_band_bottom_percent": {"La 4f": 97, "La 5d": 1, "O 2p": 1, "the rest": 1}, "shares_of_the_highest_filled_state_percent": {"O 2p": 84, "Zn 3d": 13, "Al 3p": 1, "the rest": 2}, "shares_of_the_lowest_empty_state_percent": {"La 4f": 97, "Al 3p": 1, "O 2p": 1, "the rest": 1}}, "ground_state": {"method": "r²SCAN", "program": "our DFT code", "energy_above_hull_meV_per_atom": 0, "magnetic_order": "none"}, "run_times": {"this_property": ["Our DFT code, r²SCAN single point with density of states (64 atoms, 75 k-points, 432-point k-mesh for the density of states): 2.2 min on 16 vCPUs (AMD EPYC)."]}}